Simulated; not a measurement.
{"material": "amorphous La₀.₇Lu₀.₃O₁.₅ on 4H-SiC", "family": "amorphous insulators on GaN and silicon carbide", "design": {"channel": "4H-SiC", "host": "La", "guest": "Lu", "share": 0.3, "nitrogen": 0}, "what": "one periodic stack of amorphous La₀.₇Lu₀.₃O₁.₅ and 4H-SiC(0001), with two interfaces", "formula": "La24Lu10C120H24O63Si120", "method": "Quenched from the melt with the learned potential PET-MAD, and partly relaxed in r²SCAN with the channel's inner planes held. The barriers use this stack's line-up, HSE06 edges for the channel, and dielectric-dependent PBE0 edges for the vibrating glass. The channel is two mirrored halves, whose backs are capped with hydrogen and face each other across a gap.", "check_against_measurements": {"summary": "Barriers for holes were compared with 18 photoemission values from three groups, mostly of simple oxides on GaN. A change of insulator within one group's values was 0.63 eV off, against 1.03 eV for predicting no change, but among the metal oxides alone it was hardly better than predicting no change. Barriers for electrons failed the same check (1.6 eV off, no better than no change), and oxynitrides, the interface's own dipole and the other properties are unchecked.", "properties": {"barrier for holes": {"bar": "missed, with an error in a change of 0.63 eV, where 0.5 was allowed and predicting no change gives 1.03", "least_change_taken_as_resolved": "0.65 eV"}}, "failed": {"barrier for electrons": "an error in a change of 1.63 eV, against a bar of 0.50 and 1.60 for predicting no change"}}, "known_limit": "Against 12 measured cases on GaN and SiC, ten of this method's conduction edges were within about 0.8 eV, as often high as low. MgO's was about 3 eV too low, and that of an oxide of Al and Ti 1.5 eV too high. So a change in the barrier for electrons between insulators was no better than predicting none.", "caveats": ["By our own rule, a cell is partly crystallised if its cations' strongest Bragg peak is over half a perfect crystal's. Glassy ones have 0.15 to 0.4 of it, and some lie between.", "The hybrid's gaps of these glasses can miss those of real films by about 2 eV either way. Silica's is 9.9 eV against a measured 8.9 (Afanas'ev and Stesmans, 2000), and MgO's barriers on GaN are 2.3 eV for holes and 0.1 for electrons, against a measured 1.2 and 2.8 (Supardan and colleagues, 2019)."], "quench_ps": 13.8, "partly_crystallised": false, "strongest_bragg_peak_of_the_cations": 0.356, "barriers_ev": {"electrons": 0.764, "holes": 1.296}, "r2scan_gap_at_one_k_point_ev": 1.809, "largest_force_left_ev_angstrom": 0.06, "structure_from_learned_potential": {"lattice_angstrom": [[9.228, 5.328, 0.0], [-9.228, 5.328, 0.0], [0.0, 0.0, 45.709]], "sites_fractional": [["Si", 0.0006, 0.5012, 0.5991], ["Si", 0.1666, 0.8328, 0.5997], ["Si", 0.9962, 0.0009, 0.5993], ["Si", 0.1648, 0.3331, 0.5993], ["Si", 0.3315, 0.6647, 0.5977], ["Si", 0.3325, 0.1629, 0.6014], ["Si", 0.4932, 0.4942, 0.6003], ["Si", 0.6619, 0.8295, 0.5997], ["Si", 0.4976, 0.9966, 0.6006], ["Si", 0.6664, 0.3354, 0.6009], ["Si", 0.8322, 0.6693, 0.6004], ["Si", 0.8292, 0.167, 0.5995], ["C", 0.1651, 0.6663, 0.5851], ["C", 0.3328, 0.9986, 0.5861], ["C", 0.1666, 0.1661, 0.5863], ["C", 0.3308, 0.4979, 0.585], ["C", 0.4987, 0.8326, 0.5854], ["C", 0.498, 0.3305, 0.5865], ["C", 0.6629, 0.6633, 0.5864], ["C", 0.8287, 0.9992, 0.5857], ["C", 0.6633, 0.1667, 0.5863], ["C", 0.8331, 0.5019, 0.5863], ["C", 0.999, 0.8342, 0.586], ["C", 0.9975, 0.3326, 0.5856], ["Si", 0.1668, 0.6667, 0.5441], ["Si", 0.3334, 0.0001, 0.5449], ["Si", 0.1671, 0.1665, 0.5449], ["Si", 0.3331, 0.4999, 0.5442], ["Si", 0.4996, 0.8331, 0.5443], ["Si", 0.4995, 0.3325, 0.5451], ["Si", 0.666, 0.6658, 0.5449], ["Si", 0.8323, 0.9999, 0.5446], ["Si", 0.6657, 0.1667, 0.5449], ["Si", 0.833, 0.5004, 0.5449], ["Si", 0.9998, 0.8334, 0.5448], ["Si", 0.9994, 0.333, 0.5445], ["C", 0.1667, 0.5, 0.5308], ["C", 0.3333, 0.8333, 0.5308], ["C", 0.1667, 1.0, 0.5308], ["C", 0.3333, 0.3333, 0.5308], ["C", 0.5, 0.6667, 0.5308], ["C", 0.5, 0.1667, 0.5308], ["C", 0.6667, 0.5, 0.5308], ["C", 0.8333, 0.8333, 0.5308], ["C", 0.6667, 1.0, 0.5308], ["C", 0.8333, 0.3333, 0.5308], ["C", 0.0, 0.6667, 0.5308], ["C", 0.0, 0.1667, 0.5308], ["Si", 0.1667, 0.5, 0.4894], ["Si", 0.3333, 0.8333, 0.4894], ["Si", 0.1667, 1.0, 0.4894], ["Si", 0.3333, 0.3333, 0.4894], ["Si", 0.5, 0.6667, 0.4894], ["Si", 0.5, 0.1667, 0.4894], ["Si", 0.6667, 0.5, 0.4894], ["Si", 0.8333, 0.8333, 0.4894], ["Si", 0.6667, 1.0, 0.4894], ["Si", 0.8333, 0.3333, 0.4894], ["Si", 0.0, 0.6667, 0.4894], ["Si", 0.0, 0.1667, 0.4894], ["C", 0.1667, 0.6667, 0.4756], ["C", 0.3333, 0.0, 0.4756], ["C", 0.1667, 0.1667, 0.4756], ["C", 0.3333, 0.5, 0.4756], ["C", 0.5, 0.8333, 0.4756], ["C", 0.5, 0.3333, 0.4756], ["C", 0.6667, 0.6667, 0.4756], ["C", 0.8333, 0.0, 0.4756], ["C", 0.6667, 0.1667, 0.4756], ["C", 0.8333, 0.5, 0.4756], ["C", 0.0, 0.8333, 0.4756], ["C", 0.0, 0.3333, 0.4756], ["Si", 0.1667, 0.6667, 0.4343], ["Si", 0.3333, 0.0, 0.4343], ["Si", 0.1667, 0.1667, 0.4343], ["Si", 0.3333, 0.5, 0.4343], ["Si", 0.5, 0.8333, 0.4343], ["Si", 0.5, 0.3333, 0.4343], ["Si", 0.6667, 0.6667, 0.4343], ["Si", 0.8333, 0.0, 0.4343], ["Si", 0.6667, 0.1667, 0.4343], ["Si", 0.8333, 0.5, 0.4343], ["Si", 0.0, 0.8333, 0.4343], ["Si", 0.0, 0.3333, 0.4343], ["C", 1.0, 0.5, 0.4206], ["C", 0.1667, 0.8333, 0.4206], ["C", 0.0, 0.0, 0.4206], ["C", 0.1667, 0.3333, 0.4206], ["C", 0.3333, 0.6667, 0.4206], ["C", 0.3333, 0.1667, 0.4206], ["C", 0.5, 0.5, 0.4206], ["C", 0.6667, 0.8333, 0.4206], ["C", 0.5, 1.0, 0.4206], ["C", 0.6667, 0.3333, 0.4206], ["C", 0.8333, 0.6667, 0.4206], ["C", 0.8333, 0.1667, 0.4206], ["Si", 1.0, 0.5, 0.3792], ["Si", 0.1667, 0.8333, 0.3792], ["Si", 0.0, 0.0, 0.3792], ["Si", 0.1667, 0.3333, 0.3792], ["Si", 0.3333, 0.6667, 0.3792], ["Si", 0.3333, 0.1667, 0.3792], ["Si", 0.5, 0.5, 0.3792], ["Si", 0.6667, 0.8333, 0.3792], ["Si", 0.5, 1.0, 0.3792], ["Si", 0.6667, 0.3333, 0.3792], ["Si", 0.8333, 0.6667, 0.3792], ["Si", 0.8333, 0.1667, 0.3792], ["C", 0.1667, 0.6667, 0.3654], ["C", 0.3333, 0.0, 0.3654], ["C", 0.1667, 0.1667, 0.3654], ["C", 0.3333, 0.5, 0.3654], ["C", 0.5, 0.8333, 0.3654], ["C", 0.5, 0.3333, 0.3654], ["C", 0.6667, 0.6667, 0.3654], ["C", 0.8333, 0.0, 0.3654], ["C", 0.6667, 0.1667, 0.3654], ["C", 0.8333, 0.5, 0.3654], ["C", 0.0, 0.8333, 0.3654], ["C", 0.0, 0.3333, 0.3654], ["H", 0.1667, 0.6667, 0.342], ["H", 0.3333, 0.0, 0.342], ["H", 0.1667, 0.1667, 0.342], ["H", 0.3333, 0.5, 0.342], ["H", 0.5, 0.8333, 0.342], ["H", 0.5, 0.3333, 0.342], ["H", 0.6667, 0.6667, 0.342], ["H", 0.8333, 0.0, 0.342], ["H", 0.6667, 0.1667, 0.342], ["H", 0.8333, 0.5, 0.342], ["H", 0.0, 0.8333, 0.342], ["H", 0.0, 0.3333, 0.342], ["Si", 0.0037, 0.5026, 0.9978], ["Si", 0.1653, 0.84, 0.9993], ["Si", 0.0037, 0.0054, 0.0003], ["Si", 0.176, 0.3344, 0.0009], ["Si", 0.3379, 0.6679, 0.9982], ["Si", 0.3338, 0.1673, 0.0035], ["Si", 0.5057, 0.5057, 0.0003], ["Si", 0.6711, 0.8397, 0.9982], ["Si", 0.4979, 0.0002, 0.9989], ["Si", 0.6656, 0.3323, 0.9984], ["Si", 0.837, 0.6727, 0.9991], ["Si", 0.8388, 0.1718, 0.0001], ["C", 0.1698, 0.6708, 0.0119], ["C", 0.3347, 0.0008, 0.0144], ["C", 0.1685, 0.1676, 0.0156], ["C", 0.3386, 0.504, 0.014], ["C", 0.5021, 0.8357, 0.0128], ["C", 0.503, 0.3371, 0.0139], ["C", 0.6703, 0.6723, 0.0133], ["C", 0.8354, 0.0036, 0.0136], ["C", 0.6672, 0.1672, 0.0129], ["C", 0.8346, 0.5012, 0.0121], ["C", 0.0006, 0.8368, 0.0143], ["C", 0.0067, 0.3379, 0.0133], ["Si", 0.1671, 0.6672, 0.0541], ["Si", 0.3334, 0.9998, 0.0554], ["Si", 0.1668, 0.1665, 0.056], ["Si", 0.3344, 0.5012, 0.0551], ["Si", 0.5004, 0.8337, 0.0544], ["Si", 0.5004, 0.3338, 0.0553], ["Si", 0.6674, 0.668, 0.0547], ["Si", 0.8332, 0.0002, 0.0548], ["Si", 0.6666, 0.1666, 0.0545], ["Si", 0.8337, 0.5001, 0.0541], ["Si", 0.9998, 0.8336, 0.0551], ["Si", 0.0012, 0.3344, 0.0547], ["C", 0.1667, 0.5, 0.0687], ["C", 0.3333, 0.8333, 0.0687], ["C", 0.1667, 1.0, 0.0687], ["C", 0.3333, 0.3333, 0.0687], ["C", 0.5, 0.6667, 0.0687], ["C", 0.5, 0.1667, 0.0687], ["C", 0.6667, 0.5, 0.0687], ["C", 0.8333, 0.8333, 0.0687], ["C", 0.6667, 1.0, 0.0687], ["C", 0.8333, 0.3333, 0.0687], ["C", 0.0, 0.6667, 0.0687], ["C", 0.0, 0.1667, 0.0687], ["Si", 0.1667, 0.5, 0.1102], ["Si", 0.3333, 0.8333, 0.1102], ["Si", 0.1667, 1.0, 0.1102], ["Si", 0.3333, 0.3333, 0.1102], ["Si", 0.5, 0.6667, 0.1102], ["Si", 0.5, 0.1667, 0.1102], ["Si", 0.6667, 0.5, 0.1102], ["Si", 0.8333, 0.8333, 0.1102], ["Si", 0.6667, 1.0, 0.1102], ["Si", 0.8333, 0.3333, 0.1102], ["Si", 0.0, 0.6667, 0.1102], ["Si", 0.0, 0.1667, 0.1102], ["C", 0.1667, 0.6667, 0.124], ["C", 0.3333, 0.0, 0.124], ["C", 0.1667, 0.1667, 0.124], ["C", 0.3333, 0.5, 0.124], ["C", 0.5, 0.8333, 0.124], ["C", 0.5, 0.3333, 0.124], ["C", 0.6667, 0.6667, 0.124], ["C", 0.8333, 0.0, 0.124], ["C", 0.6667, 0.1667, 0.124], ["C", 0.8333, 0.5, 0.124], ["C", 0.0, 0.8333, 0.124], ["C", 0.0, 0.3333, 0.124], ["Si", 0.1667, 0.6667, 0.1653], ["Si", 0.3333, 0.0, 0.1653], ["Si", 0.1667, 0.1667, 0.1653], ["Si", 0.3333, 0.5, 0.1653], ["Si", 0.5, 0.8333, 0.1653], ["Si", 0.5, 0.3333, 0.1653], ["Si", 0.6667, 0.6667, 0.1653], ["Si", 0.8333, 0.0, 0.1653], ["Si", 0.6667, 0.1667, 0.1653], ["Si", 0.8333, 0.5, 0.1653], ["Si", 0.0, 0.8333, 0.1653], ["Si", 0.0, 0.3333, 0.1653], ["C", 1.0, 0.5, 0.1789], ["C", 0.1667, 0.8333, 0.1789], ["C", 0.0, 0.0, 0.1789], ["C", 0.1667, 0.3333, 0.1789], ["C", 0.3333, 0.6667, 0.1789], ["C", 0.3333, 0.1667, 0.1789], ["C", 0.5, 0.5, 0.1789], ["C", 0.6667, 0.8333, 0.1789], ["C", 0.5, 1.0, 0.1789], ["C", 0.6667, 0.3333, 0.1789], ["C", 0.8333, 0.6667, 0.1789], ["C", 0.8333, 0.1667, 0.1789], ["Si", 1.0, 0.5, 0.2203], ["Si", 0.1667, 0.8333, 0.2203], ["Si", 0.0, 0.0, 0.2203], ["Si", 0.1667, 0.3333, 0.2203], ["Si", 0.3333, 0.6667, 0.2203], ["Si", 0.3333, 0.1667, 0.2203], ["Si", 0.5, 0.5, 0.2203], ["Si", 0.6667, 0.8333, 0.2203], ["Si", 0.5, 1.0, 0.2203], ["Si", 0.6667, 0.3333, 0.2203], ["Si", 0.8333, 0.6667, 0.2203], ["Si", 0.8333, 0.1667, 0.2203], ["C", 0.1667, 0.6667, 0.2341], ["C", 0.3333, 0.0, 0.2341], ["C", 0.1667, 0.1667, 0.2341], ["C", 0.3333, 0.5, 0.2341], ["C", 0.5, 0.8333, 0.2341], ["C", 0.5, 0.3333, 0.2341], ["C", 0.6667, 0.6667, 0.2341], ["C", 0.8333, 0.0, 0.2341], ["C", 0.6667, 0.1667, 0.2341], ["C", 0.8333, 0.5, 0.2341], ["C", 0.0, 0.8333, 0.2341], ["C", 0.0, 0.3333, 0.2341], ["H", 0.1667, 0.6667, 0.2575], ["H", 0.3333, 0.0, 0.2575], ["H", 0.1667, 0.1667, 0.2575], ["H", 0.3333, 0.5, 0.2575], ["H", 0.5, 0.8333, 0.2575], ["H", 0.5, 0.3333, 0.2575], ["H", 0.6667, 0.6667, 0.2575], ["H", 0.8333, 0.0, 0.2575], ["H", 0.6667, 0.1667, 0.2575], ["H", 0.8333, 0.5, 0.2575], ["H", 0.0, 0.8333, 0.2575], ["H", 0.0, 0.3333, 0.2575], ["O", 0.2747, 0.3015, 0.8217], ["O", 0.7265, 0.5426, 0.6979], ["Lu", 0.0967, 0.7342, 0.8645], ["La", 0.2113, 0.902, 0.7373], ["O", 0.6888, 0.4422, 0.7731], ["O", 0.964, 0.7061, 0.7514], ["La", 0.6702, 0.0722, 0.9296], ["O", 0.1688, 0.4965, 0.6917], ["O", 0.6551, 0.8242, 0.6353], ["O", 0.6735, 0.8459, 0.9622], ["O", 0.7575, 0.9258, 0.8478], ["O", 0.0347, 0.6952, 0.9093], ["O", 0.6762, 0.3455, 0.6367], ["O", 0.6471, 0.3229, 0.9628], ["Lu", 0.5351, 0.6719, 0.9324], ["La", 0.4017, 0.296, 0.9378], ["La", 0.8133, 0.5067, 0.9289], ["O", 0.0025, 0.8788, 0.862], ["O", 0.813, 0.1483, 0.7844], ["O", 0.8283, 0.8506, 0.693], ["O", 0.6517, 0.1107, 0.8706], ["La", 0.0612, 0.3001, 0.7959], ["La", 0.5819, 0.1523, 0.6732], ["O", 0.3235, 0.4391, 0.9119], ["Lu", 0.8502, 0.5223, 0.6648], ["O", 0.8471, 0.1824, 0.9646], ["Lu", 0.858, 0.1287, 0.8691], ["O", 0.0085, 0.5067, 0.6349], ["O", 0.6938, 0.0438, 0.6976], ["La", 0.9056, 0.608, 0.8017], ["La", 0.5992, 0.6313, 0.6725], ["O", 0.4821, 0.9949, 0.9631], ["O", 0.0048, 0.4986, 0.9618], ["La", 0.9467, 0.8833, 0.9261], ["O", 0.4641, 0.7103, 0.7004], ["La", 0.2791, 0.4523, 0.8625], ["O", 0.3771, 0.9449, 0.6974], ["O", 0.9842, 0.0015, 0.6347], ["La", 0.2715, 0.7946, 0.9303], ["O", 0.5714, 0.3471, 0.9034], ["La", 0.4894, 0.8661, 0.859], ["O", 0.751, 0.7102, 0.8065], ["La", 0.9564, 0.0772, 0.7315], ["La", 0.5377, 0.8936, 0.7329], ["O", 0.3002, 0.8939, 0.8812], ["O", 0.0082, 0.0431, 0.7924], ["La", 0.5121, 0.4684, 0.8054], ["O", 0.5367, 0.8983, 0.8054], ["O", 0.3481, 0.6636, 0.9624], ["La", 0.0432, 0.8855, 0.6705], ["O", 0.8257, 0.1715, 0.6354], ["O", 0.8425, 0.6846, 0.9637], ["La", 0.002, 0.5063, 0.7305], ["Lu", 0.6813, 0.3266, 0.8678], ["O", 0.4063, 0.5665, 0.7727], ["O", 0.5091, 0.8317, 0.9094], ["O", 0.8382, 0.5568, 0.8538], ["O", 0.5139, 0.5055, 0.9643], ["O", 0.0995, 0.3297, 0.7435], ["O", 0.1457, 0.8152, 0.814], ["La", 0.2949, 0.7116, 0.7943], ["O", 0.8327, 0.6761, 0.6363], ["O", 0.1635, 0.8601, 0.9643], ["Lu", 0.8028, 0.9952, 0.6638], ["O", 0.8446, 0.3531, 0.6906], ["O", 0.1975, 0.3255, 0.9661], ["O", 0.1647, 0.3393, 0.6346], ["O", 0.0449, 0.5088, 0.7855], ["O", 0.5604, 0.2772, 0.8282], ["O", 0.2466, 0.6451, 0.847], ["O", 0.4984, 0.9871, 0.6361], ["O", 0.1508, 0.0493, 0.7113], ["Lu", 0.7565, 0.7242, 0.8582], ["O", 0.419, 0.4297, 0.7041], ["La", 0.2663, 0.2655, 0.6728], ["O", 0.0322, 0.2939, 0.8482], ["La", 0.0463, 0.3313, 0.9322], ["O", 0.8491, 0.3261, 0.9038], ["O", 0.4717, 0.479, 0.6354], ["O", 0.5197, 0.5985, 0.8487], ["La", 0.1557, 0.0348, 0.8266], ["La", 0.2834, 0.7318, 0.6686], ["O", 0.3333, 0.1554, 0.6371], ["Lu", 0.0039, 0.3403, 0.6642], ["O", 0.7361, 0.8726, 0.7521], ["La", 0.7338, 0.6492, 0.7411], ["O", 0.015, 0.0224, 0.9654], ["O", 0.0522, 0.6858, 0.6901], ["O", 0.4255, 0.0158, 0.7617], ["O", 0.0048, 0.1624, 0.6839], ["La", 0.6145, 0.1778, 0.7895], ["O", 0.2555, 0.6975, 0.7421], ["Lu", 0.3118, 0.5157, 0.7289], ["Lu", 0.7586, 0.9219, 0.7989], ["O", 0.9087, 0.0874, 0.9105], ["O", 0.1681, 0.8261, 0.6349], ["O", 0.7235, 0.7035, 0.9061]]}, "structure_after_r2scan": {"lattice_angstrom": [[9.228, 5.328, 0.0], [-9.228, 5.328, 0.0], [0.0, 0.0, 45.709]], "sites_fractional": [["Si", 0.9984, 0.4979, 0.5994], ["Si", 0.1665, 0.8337, 0.5999], ["Si", 0.9951, 0.9993, 0.5993], ["Si", 0.1622, 0.3301, 0.5996], ["Si", 0.3314, 0.6639, 0.5906], ["Si", 0.3313, 0.1623, 0.6018], ["Si", 0.4951, 0.4938, 0.6004], ["Si", 0.6619, 0.8268, 0.5997], ["Si", 0.4962, 0.9972, 0.6007], ["Si", 0.6653, 0.3336, 0.6008], ["Si", 0.8317, 0.6679, 0.6005], ["Si", 0.8275, 0.1649, 0.5994], ["C", 0.1644, 0.6652, 0.5854], ["C", 0.332, 0.9983, 0.5862], ["C", 0.1657, 0.1652, 0.5865], ["C", 0.3303, 0.4963, 0.5853], ["C", 0.4984, 0.8321, 0.5854], ["C", 0.4972, 0.3297, 0.5866], ["C", 0.6628, 0.662, 0.5862], ["C", 0.8273, 0.9972, 0.5858], ["C", 0.6621, 0.1651, 0.5863], ["C", 0.8327, 0.5005, 0.5865], ["C", 0.9989, 0.833, 0.5862], ["C", 0.9967, 0.331, 0.5857], ["Si", 0.1656, 0.6665, 0.5435], ["Si", 0.3333, 0.0007, 0.545], ["Si", 0.1665, 0.166, 0.5451], ["Si", 0.333, 0.4986, 0.5435], ["Si", 0.5005, 0.8341, 0.5436], ["Si", 0.4998, 0.3323, 0.5452], ["Si", 0.6665, 0.6655, 0.5449], ["Si", 0.8323, 0.9994, 0.5447], ["Si", 0.6654, 0.1667, 0.545], ["Si", 0.8326, 0.4996, 0.545], ["Si", 0.9999, 0.8337, 0.5449], ["Si", 0.9987, 0.3321, 0.5446], ["C", 0.1667, 0.5, 0.5308], ["C", 0.3333, 0.8333, 0.5308], ["C", 0.1667, 1.0, 0.5308], ["C", 0.3333, 0.3333, 0.5308], ["C", 0.5, 0.6667, 0.5308], ["C", 0.5, 0.1667, 0.5308], ["C", 0.6667, 0.5, 0.5308], ["C", 0.8333, 0.8333, 0.5308], ["C", 0.6667, 1.0, 0.5308], ["C", 0.8333, 0.3333, 0.5308], ["C", 0.0, 0.6667, 0.5308], ["C", 0.0, 0.1667, 0.5308], ["Si", 0.1667, 0.5, 0.4894], ["Si", 0.3333, 0.8333, 0.4894], ["Si", 0.1667, 1.0, 0.4894], ["Si", 0.3333, 0.3333, 0.4894], ["Si", 0.5, 0.6667, 0.4894], ["Si", 0.5, 0.1667, 0.4894], ["Si", 0.6667, 0.5, 0.4894], ["Si", 0.8333, 0.8333, 0.4894], ["Si", 0.6667, 1.0, 0.4894], ["Si", 0.8333, 0.3333, 0.4894], ["Si", 0.0, 0.6667, 0.4894], ["Si", 0.0, 0.1667, 0.4894], ["C", 0.1667, 0.6667, 0.4756], ["C", 0.3333, 0.0, 0.4756], ["C", 0.1667, 0.1667, 0.4756], ["C", 0.3333, 0.5, 0.4756], ["C", 0.5, 0.8333, 0.4756], ["C", 0.5, 0.3333, 0.4756], ["C", 0.6667, 0.6667, 0.4756], ["C", 0.8333, 0.0, 0.4756], ["C", 0.6667, 0.1667, 0.4756], ["C", 0.8333, 0.5, 0.4756], ["C", 0.0, 0.8333, 0.4756], ["C", 0.0, 0.3333, 0.4756], ["Si", 0.1667, 0.6667, 0.4343], ["Si", 0.3333, 0.0, 0.4343], ["Si", 0.1667, 0.1667, 0.4343], ["Si", 0.3333, 0.5, 0.4343], ["Si", 0.5, 0.8333, 0.4343], ["Si", 0.5, 0.3333, 0.4343], ["Si", 0.6667, 0.6667, 0.4343], ["Si", 0.8333, 0.0, 0.4343], ["Si", 0.6667, 0.1667, 0.4343], ["Si", 0.8333, 0.5, 0.4343], ["Si", 0.0, 0.8333, 0.4343], ["Si", 0.0, 0.3333, 0.4343], ["C", 1.0, 0.5, 0.4206], ["C", 0.1667, 0.8333, 0.4206], ["C", 0.0, 0.0, 0.4206], ["C", 0.1667, 0.3333, 0.4206], ["C", 0.3333, 0.6667, 0.4206], ["C", 0.3333, 0.1667, 0.4206], ["C", 0.5, 0.5, 0.4206], ["C", 0.6667, 0.8333, 0.4206], ["C", 0.5, 1.0, 0.4206], ["C", 0.6667, 0.3333, 0.4206], ["C", 0.8333, 0.6667, 0.4206], ["C", 0.8333, 0.1667, 0.4206], ["Si", 1.0, 0.5, 0.3792], ["Si", 0.1667, 0.8333, 0.3792], ["Si", 0.0, 0.0, 0.3792], ["Si", 0.1667, 0.3333, 0.3792], ["Si", 0.3333, 0.6667, 0.3792], ["Si", 0.3333, 0.1667, 0.3792], ["Si", 0.5, 0.5, 0.3792], ["Si", 0.6667, 0.8333, 0.3792], ["Si", 0.5, 1.0, 0.3792], ["Si", 0.6667, 0.3333, 0.3792], ["Si", 0.8333, 0.6667, 0.3792], ["Si", 0.8333, 0.1667, 0.3792], ["C", 0.1667, 0.6667, 0.3654], ["C", 0.3333, 0.0, 0.3654], ["C", 0.1667, 0.1667, 0.3654], ["C", 0.3333, 0.5, 0.3654], ["C", 0.5, 0.8333, 0.3654], ["C", 0.5, 0.3333, 0.3654], ["C", 0.6667, 0.6667, 0.3654], ["C", 0.8333, 0.0, 0.3654], ["C", 0.6667, 0.1667, 0.3654], ["C", 0.8333, 0.5, 0.3654], ["C", 0.0, 0.8333, 0.3654], ["C", 0.0, 0.3333, 0.3654], ["H", 0.1667, 0.6667, 0.342], ["H", 0.3333, 0.0, 0.342], ["H", 0.1667, 0.1667, 0.342], ["H", 0.3333, 0.5, 0.342], ["H", 0.5, 0.8333, 0.342], ["H", 0.5, 0.3333, 0.342], ["H", 0.6667, 0.6667, 0.342], ["H", 0.8333, 0.0, 0.342], ["H", 0.6667, 0.1667, 0.342], ["H", 0.8333, 0.5, 0.342], ["H", 0.0, 0.8333, 0.342], ["H", 0.0, 0.3333, 0.342], ["Si", 0.0032, 0.5004, 0.9979], ["Si", 0.164, 0.8386, 0.9992], ["Si", 0.002, 0.0024, 0.9998], ["Si", 0.1765, 0.3347, 0.0011], ["Si", 0.3373, 0.6667, 0.9983], ["Si", 0.333, 0.1656, 0.0098], ["Si", 0.5043, 0.5053, 0.0005], ["Si", 0.6704, 0.8374, 0.9982], ["Si", 0.4998, 0.9996, 0.9989], ["Si", 0.6661, 0.3304, 0.9987], ["Si", 0.8364, 0.6703, 0.9993], ["Si", 0.8376, 0.1692, 0.0002], ["C", 0.1691, 0.67, 0.0117], ["C", 0.3349, 0.9995, 0.0144], ["C", 0.1672, 0.1658, 0.0157], ["C", 0.338, 0.5033, 0.0143], ["C", 0.5019, 0.8347, 0.0128], ["C", 0.5014, 0.335, 0.0137], ["C", 0.6699, 0.6703, 0.0134], ["C", 0.8352, 0.0018, 0.0135], ["C", 0.6673, 0.1663, 0.0131], ["C", 0.834, 0.4993, 0.0122], ["C", 0.0001, 0.8354, 0.0142], ["C", 0.0062, 0.3358, 0.0132], ["Si", 0.1666, 0.6669, 0.0539], ["Si", 0.3334, 0.9987, 0.0561], ["Si", 0.1655, 0.166, 0.0566], ["Si", 0.3342, 0.5016, 0.0551], ["Si", 0.5008, 0.8336, 0.0542], ["Si", 0.5008, 0.3343, 0.056], ["Si", 0.6672, 0.6682, 0.0546], ["Si", 0.8329, 0.9994, 0.0546], ["Si", 0.6671, 0.1663, 0.0545], ["Si", 0.8339, 0.4996, 0.0541], ["Si", 0.9992, 0.833, 0.0549], ["Si", 0.0012, 0.3343, 0.0546], ["C", 0.1667, 0.5, 0.0687], ["C", 0.3333, 0.8333, 0.0687], ["C", 0.1667, 1.0, 0.0687], ["C", 0.3333, 0.3333, 0.0687], ["C", 0.5, 0.6667, 0.0687], ["C", 0.5, 0.1667, 0.0687], ["C", 0.6667, 0.5, 0.0687], ["C", 0.8333, 0.8333, 0.0687], ["C", 0.6667, 1.0, 0.0687], ["C", 0.8333, 0.3333, 0.0687], ["C", 0.0, 0.6667, 0.0687], ["C", 0.0, 0.1667, 0.0687], ["Si", 0.1667, 0.5, 0.1102], ["Si", 0.3333, 0.8333, 0.1102], ["Si", 0.1667, 1.0, 0.1102], ["Si", 0.3333, 0.3333, 0.1102], ["Si", 0.5, 0.6667, 0.1102], ["Si", 0.5, 0.1667, 0.1102], ["Si", 0.6667, 0.5, 0.1102], ["Si", 0.8333, 0.8333, 0.1102], ["Si", 0.6667, 1.0, 0.1102], ["Si", 0.8333, 0.3333, 0.1102], ["Si", 0.0, 0.6667, 0.1102], ["Si", 0.0, 0.1667, 0.1102], ["C", 0.1667, 0.6667, 0.124], ["C", 0.3333, 0.0, 0.124], ["C", 0.1667, 0.1667, 0.124], ["C", 0.3333, 0.5, 0.124], ["C", 0.5, 0.8333, 0.124], ["C", 0.5, 0.3333, 0.124], ["C", 0.6667, 0.6667, 0.124], ["C", 0.8333, 0.0, 0.124], ["C", 0.6667, 0.1667, 0.124], ["C", 0.8333, 0.5, 0.124], ["C", 0.0, 0.8333, 0.124], ["C", 0.0, 0.3333, 0.124], ["Si", 0.1667, 0.6667, 0.1653], ["Si", 0.3333, 0.0, 0.1653], ["Si", 0.1667, 0.1667, 0.1653], ["Si", 0.3333, 0.5, 0.1653], ["Si", 0.5, 0.8333, 0.1653], ["Si", 0.5, 0.3333, 0.1653], ["Si", 0.6667, 0.6667, 0.1653], ["Si", 0.8333, 0.0, 0.1653], ["Si", 0.6667, 0.1667, 0.1653], ["Si", 0.8333, 0.5, 0.1653], ["Si", 0.0, 0.8333, 0.1653], ["Si", 0.0, 0.3333, 0.1653], ["C", 1.0, 0.5, 0.1789], ["C", 0.1667, 0.8333, 0.1789], ["C", 0.0, 0.0, 0.1789], ["C", 0.1667, 0.3333, 0.1789], ["C", 0.3333, 0.6667, 0.1789], ["C", 0.3333, 0.1667, 0.1789], ["C", 0.5, 0.5, 0.1789], ["C", 0.6667, 0.8333, 0.1789], ["C", 0.5, 1.0, 0.1789], ["C", 0.6667, 0.3333, 0.1789], ["C", 0.8333, 0.6667, 0.1789], ["C", 0.8333, 0.1667, 0.1789], ["Si", 1.0, 0.5, 0.2203], ["Si", 0.1667, 0.8333, 0.2203], ["Si", 0.0, 0.0, 0.2203], ["Si", 0.1667, 0.3333, 0.2203], ["Si", 0.3333, 0.6667, 0.2203], ["Si", 0.3333, 0.1667, 0.2203], ["Si", 0.5, 0.5, 0.2203], ["Si", 0.6667, 0.8333, 0.2203], ["Si", 0.5, 1.0, 0.2203], ["Si", 0.6667, 0.3333, 0.2203], ["Si", 0.8333, 0.6667, 0.2203], ["Si", 0.8333, 0.1667, 0.2203], ["C", 0.1667, 0.6667, 0.2341], ["C", 0.3333, 0.0, 0.2341], ["C", 0.1667, 0.1667, 0.2341], ["C", 0.3333, 0.5, 0.2341], ["C", 0.5, 0.8333, 0.2341], ["C", 0.5, 0.3333, 0.2341], ["C", 0.6667, 0.6667, 0.2341], ["C", 0.8333, 0.0, 0.2341], ["C", 0.6667, 0.1667, 0.2341], ["C", 0.8333, 0.5, 0.2341], ["C", 0.0, 0.8333, 0.2341], ["C", 0.0, 0.3333, 0.2341], ["H", 0.1667, 0.6667, 0.2575], ["H", 0.3333, 0.0, 0.2575], ["H", 0.1667, 0.1667, 0.2575], ["H", 0.3333, 0.5, 0.2575], ["H", 0.5, 0.8333, 0.2575], ["H", 0.5, 0.3333, 0.2575], ["H", 0.6667, 0.6667, 0.2575], ["H", 0.8333, 0.0, 0.2575], ["H", 0.6667, 0.1667, 0.2575], ["H", 0.8333, 0.5, 0.2575], ["H", 0.0, 0.8333, 0.2575], ["H", 0.0, 0.3333, 0.2575], ["O", 0.2816, 0.2704, 0.8231], ["O", 0.7167, 0.5324, 0.6968], ["Lu", 0.0921, 0.7244, 0.8655], ["La", 0.1944, 0.8911, 0.7393], ["O", 0.6755, 0.4256, 0.7701], ["O", 0.9579, 0.6874, 0.7533], ["La", 0.6686, 0.0629, 0.9293], ["O", 0.1635, 0.4893, 0.6921], ["O", 0.6472, 0.8176, 0.6351], ["O", 0.6717, 0.8408, 0.9623], ["O", 0.7539, 0.9085, 0.847], ["O", 0.0356, 0.6901, 0.9111], ["O", 0.6743, 0.3414, 0.6366], ["O", 0.6425, 0.3202, 0.9634], ["Lu", 0.5314, 0.6643, 0.9328], ["La", 0.4054, 0.2929, 0.9374], ["La", 0.8157, 0.5013, 0.9295], ["O", 0.9945, 0.8705, 0.8665], ["O", 0.8022, 0.1301, 0.7816], ["O", 0.8233, 0.8455, 0.6923], ["O", 0.6529, 0.0997, 0.8697], ["La", 0.0718, 0.2923, 0.7936], ["La", 0.577, 0.1481, 0.673], ["O", 0.327, 0.4327, 0.912], ["Lu", 0.8464, 0.5191, 0.6645], ["O", 0.8421, 0.1774, 0.9647], ["Lu", 0.8575, 0.11, 0.8683], ["O", 0.0105, 0.5061, 0.6351], ["O", 0.6873, 0.0364, 0.6976], ["La", 0.8804, 0.5694, 0.8037], ["La", 0.5918, 0.6276, 0.6735], ["O", 0.4824, 0.9956, 0.9633], ["O", 0.004, 0.4928, 0.9621], ["La", 0.9432, 0.8732, 0.9263], ["O", 0.4544, 0.7026, 0.7015], ["La", 0.2762, 0.4355, 0.8623], ["O", 0.3687, 0.9406, 0.6986], ["O", 0.9811, 0.9993, 0.6346], ["La", 0.271, 0.7903, 0.9309], ["O", 0.5689, 0.3316, 0.9035], ["La", 0.4837, 0.852, 0.8592], ["O", 0.746, 0.693, 0.8074], ["La", 0.9368, 0.0621, 0.731], ["La", 0.527, 0.8886, 0.7334], ["O", 0.3001, 0.8847, 0.882], ["O", 0.9966, 0.0284, 0.7882], ["La", 0.5031, 0.452, 0.805], ["O", 0.5292, 0.8821, 0.8054], ["O", 0.3466, 0.6596, 0.9627], ["La", 0.0423, 0.8849, 0.6702], ["O", 0.8234, 0.1686, 0.6353], ["O", 0.8432, 0.6795, 0.9639], ["La", 0.9896, 0.4916, 0.7316], ["Lu", 0.6914, 0.3201, 0.8691], ["O", 0.3448, 0.5154, 0.7781], ["O", 0.5073, 0.8238, 0.9096], ["O", 0.8455, 0.5539, 0.8577], ["O", 0.5125, 0.5015, 0.9647], ["O", 0.0837, 0.3165, 0.7417], ["O", 0.1221, 0.7903, 0.8166], ["La", 0.2777, 0.7005, 0.7951], ["O", 0.8315, 0.6743, 0.6363], ["O", 0.169, 0.8674, 0.9644], ["Lu", 0.7971, 0.9903, 0.6631], ["O", 0.8382, 0.347, 0.6902], ["O", 0.2011, 0.3222, 0.9666], ["O", 0.165, 0.3397, 0.6349], ["O", 0.031, 0.4873, 0.7863], ["O", 0.6111, 0.3072, 0.8264], ["O", 0.2407, 0.6301, 0.8487], ["O", 0.496, 0.9826, 0.636], ["O", 0.1403, 0.0396, 0.7122], ["Lu", 0.7501, 0.7069, 0.8594], ["O", 0.4116, 0.4221, 0.7056], ["La", 0.2592, 0.2583, 0.674], ["O", 0.0356, 0.2614, 0.846], ["La", 0.0437, 0.3196, 0.9332], ["O", 0.8513, 0.3185, 0.904], ["O", 0.4714, 0.4812, 0.6353], ["O", 0.5135, 0.58, 0.8489], ["La", 0.1221, 0.0107, 0.8266], ["La", 0.273, 0.7272, 0.6716], ["O", 0.3299, 0.1532, 0.6376], ["Lu", 0.9996, 0.3353, 0.6643], ["O", 0.7099, 0.8424, 0.7522], ["La", 0.7303, 0.6324, 0.7411], ["O", 0.0186, 0.023, 0.9651], ["O", 0.0453, 0.6824, 0.6909], ["O", 0.404, 0.9945, 0.7653], ["O", 0.9998, 0.1556, 0.6834], ["La", 0.6082, 0.1586, 0.7902], ["O", 0.2473, 0.6858, 0.7424], ["Lu", 0.2996, 0.5046, 0.73], ["Lu", 0.7474, 0.9045, 0.7981], ["O", 0.9069, 0.0774, 0.9105], ["O", 0.1688, 0.8219, 0.6351], ["O", 0.718, 0.6891, 0.9072]]}, "definitions": "The barrier for holes is the channel's valence edge less the insulator's, and that for electrons is the insulator's conduction edge less the channel's. By our own rule, the glass's valence edge passes over one filled level for every 20 anions, which in oxides usually puts it 0.2 to 0.7 eV under the highest, and with nitrogen can put it further. Its conduction edge passes over up to as many empty levels that are spread over fewer than ten atoms.", "run_times": ["r²SCAN and HSE06 on the channel's crystal (8 atoms): 8 s on 16 vCPUs (Intel Xeon).", "melt, quench and vibrations of the glass with PET-MAD, 6 runs (90 atoms): 1,186 to 3,933 s each on 4 vCPUs (AMD EPYC).", "r²SCAN relaxation of the glass in the DFT code, 6 runs (90 atoms): 345 to 924 s each on 16 vCPUs (AMD EPYC, Intel Xeon).", "levels of the glass in the DFT code, once with HSE06 and twice with dielectric-dependent PBE0, 6 runs (90 atoms): 463 to 1,477 s each on 16 vCPUs (Intel Xeon).", "melt and quench of the insulator on the channel with PET-MAD, 10 runs (265 atoms): 1,082 to 1,375 s each on 16 vCPUs (AMD EPYC).", "r²SCAN relaxation of the stack in the DFT code, 10 runs (361 atoms): 305 to 690 s each on 16 vCPUs (Intel Xeon)."]}